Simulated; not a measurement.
{"formula": "Sn2Se3S", "space_group": "Pmn2_1", "property": "electric field gradients and quadrupole couplings", "method": {"name": "r²SCAN+rVV10", "program": "dft", "known_error": "In our tests on 74 crystals, 83 quadrupole couplings of various elements lay typically 10% from the measured ones, and within 25% four times in five, though small ones can be far off."}, "notes": ["The gradients are for atoms at rest. Vzz is the tensor's principal value of largest size. A coupling is the size of eQVzz/h, for the isotope's tabulated quadrupole moment Q (Stone, IAEA, INDC(NDS)-0833, 2021). A site's number counts its element's sites in the structure's order.", "Spin–orbit coupling is left out, which can move the gradients at and beside Sn. In our tests it moved some heavy elements' by next to nothing, and Bi's in Bi₂Se₃ by over half."], "caution": "The crystal's structure or ground state is in some doubt; see the notes after the results.", "values": {"sites": {"Sn1": {"Vzz_1e21_V_per_m2": 0.77, "asymmetry": 0.3}, "Sn2": {"Vzz_1e21_V_per_m2": -1.17, "asymmetry": 0.73}, "Se1": {"Vzz_1e21_V_per_m2": -6.28, "asymmetry": 0.08}, "Se2": {"Vzz_1e21_V_per_m2": -6.61, "asymmetry": 0.03}, "Se3": {"Vzz_1e21_V_per_m2": -7.62, "asymmetry": 0.28}, "S": {"Vzz_1e21_V_per_m2": -5.92, "asymmetry": 0.11, "Vzz_axis": "along c", "isotope": "33S", "quadrupole_coupling_size_MHz": 9.94, "highest_NQR_line_MHz": 4.98}}}, "structure": {"cell": {"a": 3.785, "b": 6.55, "c": 12.393}, "sites": [["Sn", "2a", 0, 0.0819, 0], ["Sn", "2a", 0, 0.4143, 0.4991], ["Se", "2a", 0, 0.0816, 0.3717], ["Se", "2a", 0, 0.4158, 0.8719], ["Se", "2a", 0, 0.7491, 0.6283], ["S", "2a", 0, 0.7506, 0.1151]], "relaxed_in": "r²SCAN+rVV10", "starting_structure": "a calculated one from the Open Quantum Materials Database"}, "ground_state": {"method": "r²SCAN+rVV10", "program": "dft", "energy_above_hull_meV_per_atom": 7, "magnetic_order": "none"}, "notes_on_the_results": {"notes": ["Among the atoms of S, Vzz lies along 2 different directions.", "By Löwdin's projections, S's p orbital along the axis of Vzz holds 1.65 electrons, and the two across it 1.46 each on average. These counts move charge from anions to cations, so they compare only between sites with like neighbours, and to about 0.03 electron. In our tests an imbalance of under 0.2 electron followed the gradient poorly.", "The remaining notes are on the crystal's structure and ground state.", "At its size, the gap in r²SCAN+rVV10 is typically 20 to 40% too narrow, by our tests, and can be under half the real one."]}, "run_times": {"this_property": ["r²SCAN+rVV10 single point with electric field gradients (12 atoms, 112 k-points): 36 s on 4 vCPUs (AMD EPYC).", "r²SCAN+rVV10 single point (12 atoms, 112 k-points): 48 s on 4 vCPUs (AMD EPYC).", "Together these used 5.6 vCPU-minutes."]}}